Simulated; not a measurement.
{"formula": "ZnS", "space_group": "P6_3mc", "property": "second-order optical susceptibility", "method": {"name": "r²SCAN perturbation theory to third order, for the electrons at low frequency with the ions held", "program": "The DFT code, with our own scripts for the figures over directions", "known_error": "In our tests on 17 crystals with gaps over 1.5 eV in r²SCAN, a main entry was typically 15% from the one measured with infrared light and at worst 3 times it, in NaNO₂, and small entries were far rougher."}, "notes": ["The response has local fields but no excitons, and keeps r²SCAN's own gap, which is about 2.7 eV on its k-mesh, though a mesh can miss the band edges.", "d is half of χ⁽²⁾, in Voigt's notation with x along a and z along c. Symmetry, and Kleinman's at low frequency, gives the entries that aren't listed, and all change sign in the inverted crystal.", "A powder's d is Kurtz and Perry's root mean square over orientations, which ignores phase matching. The largest d is a size, without its sign.", "Miller's ratio is the powder's d over the cube of the mean linear susceptibility.", "The remaining notes are on the crystal's structure and ground state.", "The gap in r²SCAN is typically 20 to 30% too narrow, by our tests."], "structure": {"cell": {"a": 3.81, "c": 24.913}, "sites": [["Zn", "2a", 0, 0, 0], ["Zn", "2b", "1/3", "2/3", 0.1249], ["Zn", "2b", "1/3", "2/3", 0.3751], ["Zn", "2b", "1/3", "2/3", 0.75], ["S", "2a", 0, 0, 0.0937], ["S", "2b", "1/3", "2/3", 0.2186], ["S", "2b", "1/3", "2/3", 0.4688], ["S", "2b", "1/3", "2/3", 0.8438]], "relaxed_in": "r²SCAN", "starting_structure": "a measured one from the Crystallography Open Database"}, "values": {"powder_d_pm_per_V": 6.04, "largest_d_with_pump_and_harmonic_polarised_alike_pm_per_V": 11.5, "light_polarised_for_that_d": "along c", "d_pm_per_V": {"d33": 11.5, "d31": -5.38}, "refractive_indices_for_light_polarised": {"across c": 2.327, "along c": 2.332}, "miller_ratio_pm_per_V": 0.07}, "measured": ["Measured on ZnS (wurtzite, P63mc): refractive index 2.26 (at 2000 nm, in the basal plane).", "Measured on ZnS (hexagonal, P63mc): refractive index 2.36 (at 633 nm, along c).", "Measured on ZnS (phase not stated): refractive index 2.356 (at 589 nm, in the basal plane).", "Measured on ZnS (wurtzite, P63mc): refractive index 2.35 (single crystal, at 671 nm, along c, artificial crystals, microscope).", "Measured on ZnS (wurtzite, P63mc): refractive index 2.356 (at 589 nm, in the basal plane).", "Measured on ZnS (phase not stated): refractive index 2.378 (at 589 nm, along c)."], "ground_state": {"method": "r²SCAN", "program": "dft", "energy_above_hull_meV_per_atom": 0, "magnetic_order": "none"}, "run_times": {"this_property": ["r²SCAN DFPT Raman tensors and χ⁽²⁾ with their ground state (16 atoms, 36 k-points, 200-point k-mesh for the density and further k-points of its own for the field's response): 6.7 min on 16 vCPUs (AMD EPYC)."]}}